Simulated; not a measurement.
{"formula": "TiTaSi", "space_group": "Fddd", "property": "relaxed structure and formation energy", "method": {"name": "r²SCAN", "program": "dft", "known_error": "On alloys and other crystals with few anions or none in our tests, it missed measured formation enthalpies by 0.05 eV per atom and volumes by 1.5% on average. Its competing phases and elements may have used one too. Put on one zero, their energies agreed within 0.13 meV per atom in nine of ten, but about one magnetic run in fifty ended in another state."}, "notes": ["A learned potential took the relaxation's first steps, and DFT finished it. No distortion of lower symmetry was looked for, except any that an order of spins or orbitals brings, so the crystal may be unstable against one.", "The values with spin–orbit coupling rest on a further run, with no atom moved. All the others leave it out.", "The hull is built from a list of measured and predicted phases of these elements, in the same method. Most of those were relaxed by a learned potential and then loosely by DFT, which in a few left the potential's cell as it was.", "In our tests the cohesive energies of 22 transition metals missed by 0.4 eV per atom on average, and a compound carries its elements' errors in proportion.", "The states at the Fermi level are averaged over about 0.1 eV.", "The formation energy is relative to ω-Ti (lower in r²SCAN than its usual form), bcc Ta and diamond Si.", "Our list of phases has no other structure of this formula, so none was compared."], "values": {"formation_energy_eV_per_atom": -0.681, "energy_above_hull_meV_per_atom": 0, "cohesive_energy_eV_per_atom": 6.45, "band_gap_eV": 0.0, "states_at_fermi_level_per_eV_per_atom": 0.66, "unenhanced_sommerfeld_coefficient_mJ_per_K2_per_mol_of_atoms": 1.56, "density_g_per_cm3": 9.02, "volume_Å3_per_atom": 15.77, "magnetic_order": "none", "formation_energy_with_spin_orbit_eV_per_atom": -0.681, "band_gap_with_spin_orbit_eV": 0.0, "states_at_fermi_level_with_spin_orbit_per_eV_per_atom": 0.66, "dimensions_of_bonding": 3, "is_polar": false, "nearest_neighbours_Å": {"Si–Si": 2.49, "Ta–Si": 2.62, "Ti–Si": 2.63}, "neighbours": {"Ti": "4 Si at 2.63 Å, 3 Ti (2 at 2.85 and 1 at 2.95 Å) and 8 Ta (2 at 3.15, 4 at 3.21 and 2 at 3.33 Å)", "Ta": "4 Si (2 at 2.62 and 2 at 2.63 Å), 3 Ta (1 at 2.76 and 2 at 2.98 Å) and 8 Ti (2 at 3.15, 4 at 3.21 and 2 at 3.33 Å)", "Si": "2 Si at 2.49 Å, 4 Ta (2 at 2.62 and 2 at 2.63 Å) and 4 Ti at 2.63 Å"}, "lowest_mixture_of_other_formulas": [{"formula": "Ti5Si3", "space_group": "P6_3/mcm", "share_of_atoms": 0.533, "formation_energy_eV_per_atom": -0.802, "structure_is_from": "the Materials Project"}, {"formula": "Ta3Si", "space_group": "P4_2/n", "share_of_atoms": 0.267, "formation_energy_eV_per_atom": -0.482, "structure_is_from": "the Materials Project"}, {"formula": "Ta2Si", "space_group": "I4/mcm", "share_of_atoms": 0.2, "formation_energy_eV_per_atom": -0.611, "structure_is_from": "the Materials Project"}], "energy_above_that_mixture_meV_per_atom": -2}, "structure": {"origin_choice": 2, "cell": {"a": 4.998, "b": 8.63, "c": 17.552}, "sites": [["Ti", "16f", 0.125, 0.2961, 0.125], ["Ta", "16g", 0.125, 0.125, 0.5465], ["Si", "16g", 0.125, 0.125, 0.0008]], "relaxed_in": "r²SCAN", "before_relaxation": {"source": "a calculated one from the Alexandria database", "space_group": "Fddd", "origin_choice": 2, "cell": {"a": 5.018, "b": 8.658, "c": 17.616}, "sites": [["Ti", "16f", 0.125, 0.2961, 0.125], ["Ta", "16g", 0.125, 0.125, 0.5467], ["Si", "16g", 0.125, 0.125, 0.0009]]}}, "notes_on_the_results": {"notes": ["The relaxed crystal is itself among the listed phases, one from Alexandria.", "No lower state came from starting with parallel or opposed spins."]}, "run_times": {"relaxation_and_ground_state": ["The learned potential PET-MAD, first guess at the structure, which DFT may not use (12 atoms): 9 s on 4 vCPUs (Intel Xeon).", "r²SCAN single point, 12 runs: from 13 s (12 atoms, 48 k-points, spin-polarised) to 74 s (24 atoms, 80 k-points, spin-polarised, light settings) on 4 vCPUs, summing to 5.0 min.", "r²SCAN relaxation (12 atoms, 240 k-points, 5 steps): 61 s on 4 vCPUs (AMD EPYC 7R32).", "r²SCAN single point with band energies (12 atoms, 256 k-points, bands at 215 k-points): 20 s on 4 vCPUs (AMD EPYC 9R45).", "r²SCAN single point with density of states (12 atoms, 96 k-points, 768-point k-mesh for the density of states): 19 s on 4 vCPUs (AMD EPYC).", "r²SCAN+SOC single point with density of states (12 atoms, 96 k-points, 768-point k-mesh for the density of states): 50 s on 4 vCPUs (AMD EPYC 9R45).", "Together these used 31 vCPU-minutes."]}}